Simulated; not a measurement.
{"formula": "Ir3PtCu2B3", "space_group": "Amm2", "property": "plasma frequency and Fermi velocity", "method": {"name": "r²SCAN", "program": "The DFT code and BoltzTraP2 26.3.1", "known_error": "In our tests on 28 metals, its plasma frequencies missed the measured ones by 13% in the median and were mostly too high, most of all in the magnets Fe and FeSn, at 1.7 and 2.6 times the measured."}, "notes": ["BoltzTraP2 interpolated the bands from 356 irreducible k-points. The sums over the Fermi surface are at 300 K, without spin–orbit coupling. The plasma frequency is Drude's, unscreened. All electrons are taken to have one mean free path λ, which isn't calculated. Correlations that make electrons heavier are left out."], "structure": {"cell": {"a": 2.803, "b": 2.881, "c": 25.373}, "sites": [["Ir", "2a", 0, 0, 0], ["Ir", "2a", 0, 0, 0.3983], ["Ir", "2b", 0.5, 0, 0.1009], ["Pt", "2b", 0.5, 0, 0.7017], ["Cu", "2a", 0, 0, 0.2733], ["Cu", "2b", 0.5, 0, 0.8278], ["B", "2a", 0, 0, 0.1626], ["B", "2b", 0.5, 0, 0.5393], ["B", "2b", 0.5, 0, 0.9314]], "relaxed_in": "r²SCAN", "starting_structure": "a calculated one, made by putting other elements into a structure from the Materials Project or the Crystallography Open Database and relaxing it with the learned potential PET-OMat"}, "values": {"plasma_frequency_eV": 4.62, "rms_fermi_velocity_1e5_m_per_s": 6.35, "resistivity_times_mean_free_path_1e-16_ohm_m2": 15.5, "lowest_plasma_frequency_eV": 3.64, "highest_plasma_frequency_eV": 5.05, "resistivity_times_mean_free_path_along_best_axis_1e-16_ohm_m2": 12.2, "resistivity_times_mean_free_path_along_worst_axis_1e-16_ohm_m2": 30.8}, "ground_state": {"method": "r²SCAN", "program": "dft", "energy_above_hull_meV_per_atom": 50, "magnetic_order": "none"}, "notes_on_the_results": {"notes": ["The plasma frequency is 5.05 eV along a, 5.03 along b and 3.64 along c, with a root mean square of 4.62. On their own k-mesh, these sums have 0.23 states per eV and atom at the Fermi level.", "The resistivity times λ is 12.2 × 10⁻¹⁶ Ω m² along a, 12.7 along b and 30.8 along c, with a harmonic mean of 15.5."]}, "run_times": {"this_property": ["r²SCAN single point with band energies (9 atoms, 440 k-points, bands at 156 k-points): 27 s on 4 vCPUs (AMD EPYC).", "r²SCAN single point with band energies, 2 runs (9 atoms, 440 k-points): 16 s (bands at 356 k-points) and 16 s (bands at 320 k-points) on 16 vCPUs (AMD EPYC).", "BoltzTraP2, band interpolation and Boltzmann transport, 2 runs (9 atoms, 7 bands): 8 s (156 irreducible k-points) and 8 s (356 irreducible k-points) on 4 vCPUs (AMD EPYC).", "Together these used 11 vCPU-minutes."]}}